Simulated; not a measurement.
{"formula": "Ti3Ni4Bi4", "space_group": "I-42m", "property": "relaxed structure and formation energy", "method": {"name": "r²SCAN", "program": "dft", "known_error": "On compounds other than oxides and halides in our tests, it missed measured formation enthalpies by 0.06 eV per atom and volumes by 1.6% on average. Its competing phases and elements may have used one too. Put on one zero, their energies agreed within 0.13 meV per atom in nine of ten, but about one magnetic run in fifty ended in another state."}, "notes": ["A learned potential took the relaxation's first steps, and DFT finished it. No distortion of lower symmetry was looked for, except any that an order of spins or orbitals brings, so the crystal may be unstable against one.", "The values with spin–orbit coupling rest on a further run, with no atom moved. All the others leave it out. In our tests on four compounds of Pb, formation energies lay 0.12 eV per atom below measured enthalpies on average without the coupling, and 0.03 below with it.", "The hull is built from a list of measured and predicted phases of these elements, in the same method. Most of those were relaxed by a learned potential and then loosely by DFT, which in a few left the potential's cell as it was.", "In our tests the cohesive energies of 22 transition metals missed by 0.4 eV per atom on average, and a compound carries its elements' errors in proportion.", "Without spin–orbit coupling, which lowers free atoms of Tl, Pb, Bi and Po, the cohesive energy is too high.", "A label such as Ti1 counts that element's sites, in the structure's order.", "The formation energy is relative to ω-Ti (lower in r²SCAN than its usual form), ferromagnetic fcc Ni and rhombohedral Bi.", "Our list of phases has no other structure of this formula, so none was compared.", "Without spin–orbit coupling, the gap in r²SCAN of a compound of Pb, Bi or Po can be far wider than the real one, as it is in PbTe and Bi₂Te₃."], "caution": "Some of these results are doubtful; see the notes after them.", "structure": {"cell": {"a": 6.024, "c": 11.875}, "sites": [["Ti", "2a", 0, 0, 0], ["Ti", "4d", 0, 0.5, 0.25], ["Ni", "8i", 0.2308, 0.2308, 0.1303], ["Bi", "4c", 0, 0.5, 0], ["Bi", "4e", 0, 0, 0.2702]], "relaxed_in": "r²SCAN", "before_relaxation": {"source": "a calculated one from the Open Quantum Materials Database", "space_group": "I-42m", "cell": {"a": 6.055, "c": 11.945}, "sites": [["Ti", "2a", 0, 0, 0], ["Ti", "4d", 0, 0.5, 0.25], ["Ni", "8i", 0.2298, 0.2298, 0.13], ["Bi", "4c", 0, 0.5, 0], ["Bi", "4e", 0, 0, 0.2713]]}}, "values": {"formation_energy_eV_per_atom": -0.311, "energy_above_hull_meV_per_atom": 0, "cohesive_energy_eV_per_atom": 4.11, "band_gap_eV": 0.59, "gap_is_direct": false, "least_direct_gap_eV": 0.97, "density_g_per_cm3": 9.36, "volume_Å3_per_atom": 19.59, "magnetic_order": "none", "formation_energy_with_spin_orbit_eV_per_atom": -0.263, "band_gap_with_spin_orbit_eV": 0.51, "least_direct_gap_with_spin_orbit_eV": 0.89, "dimensions_of_bonding": 3, "is_polar": false, "nearest_neighbours_Å": {"Ti–Ni": 2.5, "Ni–Bi": 2.57}, "neighbours": {"Ti1": "4 Ni at 2.50 Å and 6 Bi (4 at 3.01 and 2 at 3.21 Å)", "Ti2": "4 Ni at 2.57 Å and 6 Bi (2 at 2.97 and 4 at 3.02 Å)", "Ni": "3 Ti (1 at 2.50 and 2 at 2.57 Å) and 4 Bi (1 at 2.57, 1 at 2.58 and 2 at 2.64 Å)", "Bi1": "4 Ni at 2.64 Å and 4 Ti (2 at 2.97 and 2 at 3.01 Å)", "Bi2": "4 Ni (2 at 2.57 and 2 at 2.58 Å) and 5 Ti (4 at 3.02 and 1 at 3.21 Å)"}, "shortest_distances_of_other_pairs_Å": {"Ni–Ni": 3.93}, "lowest_mixture_of_other_formulas": [{"formula": "TiNi3", "space_group": "P6_3/mmc", "share_of_atoms": 0.485, "formation_energy_eV_per_atom": -0.465, "structure_is_from": "the Materials Project"}, {"formula": "TiBi2", "space_group": "I4/mcm", "share_of_atoms": 0.455, "formation_energy_eV_per_atom": -0.164, "structure_is_by_analogy": true}, {"formula": "Bi", "share_of_atoms": 0.061}], "energy_above_that_mixture_meV_per_atom": -10}, "notes_on_the_results": {"notes": ["With a gap as narrow as this crystal's, r²SCAN can put the wrong valley lowest, as it does in Ge.", "No moments survive from a start with parallel spins.", "The band gap is indirect, from the zone-boundary point k = (0.5, 0.5, 0) to a point near k = (0.07, 0, 1). The least direct gap lies at Γ. Here k is in the reciprocal axes of the conventional cell."]}, "run_times": {"relaxation_and_ground_state": ["The learned potential PET-OMat, first guess at the structure, which DFT may not use (11 atoms): 8 s on 4 vCPUs (Intel Xeon).", "r²SCAN single point, 4 runs (11 atoms): from 10 s (75 k-points) to 33 s (75 k-points, spin-polarised) on 4 vCPUs (AMD EPYC), summing to 81 s.", "r²SCAN relaxation (11 atoms, 5×5×5 k-mesh, 4 steps): 18 s on 4 vCPUs (AMD EPYC).", "r²SCAN single point with band energies, 3 runs (11 atoms, 5×5×5 k-mesh): from 13 s (bands at 11 k-points) to 34 s (bands at 71 k-points) on 4 vCPUs (AMD EPYC), summing to 65 s.", "r²SCAN+SOC single point with band energies (11 atoms, 75 k-points, bands at 10 k-points): 21 s on 16 vCPUs (AMD EPYC).", "Together these used 17 vCPU-minutes."]}}